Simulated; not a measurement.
{"material": "amorphous Si₄₃N₃₄C₂₃ at 2.397 g/cm³", "family": "covalent amorphous films", "design": {"base": "Si", "second": "C", "second_percent": 23, "third": "N", "third_percent": 34, "fourth": null, "fourth_percent": 0, "packing": 83}, "nominal_atomic_percent": {"C": 23.0, "N": 34.0, "Si": 43.0}, "method": "One cell of this glass, which learned potentials quenched from the melt and DFT then relaxed. One cell's values scatter about the glass's. Springs hindered gas molecules from forming while it was hot, and where there is Si they also hinder any O from bonding to C or H. The density is an input. So fast a quench leaves far more dangling bonds than a real film has, and the composition may really crystallise or unmix. VASP then calculated the cells in r²SCAN+rVV10 at one k-point, without spin. A cell counts as relaxed if no force is over 0.15 eV/Å. A learned potential proposes how the ions follow a strain or a field, and directions in which it slides are pinned. That can leave one cell's modulus a fifth too high. The moduli are Voigt's averages, an upper bound. Neighbours are counted within 0.4 Å of the sum of their covalent radii but not across four-membered rings, and their means are over the atoms other than hydrogen. The mean bond length averages each kind of bond's median, and leaves out bonds to hydrogen. The formation energy is from the elements' crystals and molecules, whose runs had their own cutoff and k-meshes, with no correction. The electrons' responses are plain r²SCAN's. The spectrum is of independent electrons on a finer mesh, with the empty bands raised by HSE06's shift. The index is at 633 nm, from ε∞ in a finite field, with that spectrum's dispersion. A defect's absorption can pull a cell's index below √ε∞.", "check_against_measurements": {"summary": "Against measurements on deposited films, at their measured densities, this method's mean error, and its root-mean-square error in a change, were: Young's modulus 15% high and 31% (9 cases, and 4 with no value); index 31% high and 76% (10 cases, and 7 with no value); dielectric constant κ 4% low and 23% (13 cases, and 1 with no value). Over amorphous materials of all sorts, they were 1% high and 2% for 50 bond lengths, and 1% high and 13% for 53 coordination numbers. The index did no better than predicting no change. No formation energy or thermal conductivity was compared.", "properties": {"Young's modulus": {"bar": "missed, with an error in a change of 31%, against a bar of 22% and 143% for predicting no change", "least_change_taken_as_resolved": "37%"}, "dielectric constant κ": {"bar": "missed, with an error in a change of 23%, against a bar of 15% and 40% for predicting no change", "least_change_taken_as_resolved": "27%"}, "mean bond length": {"bar": "missed, with an error in a change of 2.7% among films, against a bar of 2% and 22% for predicting no change", "least_change_taken_as_resolved": "4%"}, "mean coordination number": {"bar": "missed, with an error in a change of 13% (15% among films), against a bar of 10% and 69% for predicting no change", "least_change_taken_as_resolved": "17%"}}, "failed": {"refractive index": "an error in a change of 76%, against a bar of 3.5% and 18% for predicting no change"}}, "atoms_in_the_cell": {"C": 23, "N": 34, "Si": 43}, "density_g_per_cm3": 2.397, "youngs_modulus_gpa": 191.575, "mean_coordination": 3.5, "mean_bond_length_angstrom": 1.809, "formation_energy_ev_per_atom": -0.354, "pressure_gpa": -8.518, "bulk_modulus_gpa": 105.632, "shear_modulus_gpa": 79.974, "hse06_gap_between_levels_at_gamma_ev": 0.026, "failures": ["It gave no response to a field. Its Born charges missed their sum rule by over 0.1 e an atom, as a stalled run's can, and it is left out."], "structure_from_the_learned_potential": {"cubic_cell_side_angstrom": 11.074, "positions_angstrom": {"C": [[8.052, 7.493, 2.993], [6.353, 5.848, 0.969], [2.214, 3.06, 0.41], [2.675, 9.306, 4.459], [6.527, 10.027, 7.439], [9.271, 5.725, 5.02], [5.238, 2.907, 7.054], [2.45, 3.631, 8.517], [10.812, 2.594, 0.674], [9.533, 4.938, 1.857], [7.875, 8.217, 10.945], [7.497, 3.212, 0.206], [5.428, 7.724, 9.696], [5.01, 2.359, 1.759], [3.531, 5.028, 2.271], [6.648, 4.441, 3.164], [3.454, 10.746, 2.366], [3.885, 5.82, 7.693], [2.452, 10.077, 3.222], [5.06, 1.159, 4.527], [0.88, 4.933, 6.394], [0.866, 3.38, 0.852], [1.325, 9.745, 2.355]], "N": [[3.312, 7.768, 2.164], [5.85, 8.742, 1.682], [1.429, 0.117, 10.559], [6.531, 4.945, 8.868], [4.432, 4.026, 10.462], [6.732, 7.563, 7.325], [3.463, 9.848, 5.657], [2.96, 6.588, 10.542], [9.689, 3.135, 4.799], [6.117, 9.353, 4.742], [8.271, 2.19, 2.464], [0.92, 4.54, 3.627], [10.251, 8.839, 1.526], [9.282, 0.895, 10.138], [8.738, 8.889, 5.449], [10.958, 7.975, 4.108], [5.236, 6.969, 3.747], [2.691, 6.38, 4.762], [3.689, 3.857, 5.152], [0.987, 6.548, 1.699], [3.454, 9.384, 0.117], [6.768, 1.923, 8.88], [9.754, 0.003, 3.385], [6.681, 3.877, 4.571], [3.135, 9.304, 8.734], [11.023, 2.048, 7.063], [8.804, 0.874, 5.493], [8.147, 8.715, 9.774], [3.856, 1.139, 9.255], [5.61, 10.976, 7.12], [8.221, 3.434, 6.902], [1.595, 8.069, 6.641], [0.06, 10.339, 5.719], [1.825, 10.983, 7.64]], "Si": [[2.582, 10.955, 9.212], [0.452, 8.065, 2.406], [3.124, 2.654, 9.926], [5.687, 6.435, 8.226], [8.765, 8.145, 1.445], [0.988, 3.562, 7.454], [3.56, 7.553, 3.867], [9.516, 10.422, 5.023], [0.536, 0.456, 6.816], [6.281, 4.532, 10.613], [10.622, 10.512, 1.984], [4.521, 1.098, 2.865], [9.274, 7.449, 4.5], [5.24, 2.873, 5.165], [7.938, 5.643, 2.335], [0.941, 8.807, 5.193], [6.335, 8.243, 3.344], [9.094, 1.599, 3.83], [6.8, 3.439, 7.926], [5.035, 10.666, 5.412], [10.803, 4.703, 4.897], [4.207, 9.145, 1.621], [3.67, 8.2, 9.949], [9.389, 2.281, 6.316], [2.606, 9.422, 7.129], [3.765, 4.052, 6.954], [10.719, 0.866, 0.03], [3.773, 3.555, 1.151], [9.159, 3.297, 1.234], [5.26, 1.352, 8.146], [5.311, 5.586, 2.602], [7.098, 8.851, 6.127], [6.731, 2.911, 1.978], [8.215, 4.293, 5.296], [6.735, 8.71, 8.741], [2.668, 6.458, 1.264], [2.166, 6.384, 6.426], [0.274, 4.933, 1.991], [3.304, 5.211, 9.447], [2.248, 10.448, 0.833], [6.222, 7.548, 0.315], [2.66, 4.787, 3.992], [7.918, 1.799, 10.169]]}}, "structure_relaxed_by_dft": {"cubic_cell_side_angstrom": 11.074, "positions_angstrom": {"C": [[8.07, 7.496, 2.957], [6.353, 5.835, 0.973], [2.203, 3.13, 0.38], [2.682, 9.306, 4.469], [6.481, 9.988, 7.465], [9.269, 5.734, 5.02], [5.239, 2.914, 7.055], [2.481, 3.622, 8.499], [10.815, 2.613, 0.616], [9.524, 4.975, 1.814], [7.903, 8.189, 10.902], [7.477, 3.205, 0.21], [5.423, 7.698, 9.684], [5.001, 2.359, 1.732], [3.532, 5.044, 2.274], [6.634, 4.454, 3.188], [3.448, 10.763, 2.358], [3.861, 5.824, 7.7], [2.442, 10.112, 3.244], [5.054, 1.16, 4.512], [0.885, 4.941, 6.409], [0.862, 3.41, 0.849], [1.321, 9.767, 2.375]], "N": [[3.301, 7.789, 2.183], [5.858, 8.771, 1.662], [1.426, 0.099, 10.564], [6.516, 4.934, 8.876], [4.433, 4.038, 10.472], [6.727, 7.497, 7.294], [3.494, 9.824, 5.675], [2.96, 6.588, 10.55], [9.7, 3.143, 4.819], [6.123, 9.364, 4.724], [8.28, 2.216, 2.473], [0.923, 4.545, 3.639], [10.275, 8.858, 1.534], [9.249, 0.876, 10.202], [8.724, 8.89, 5.43], [10.969, 7.974, 4.112], [5.254, 6.993, 3.728], [2.717, 6.378, 4.782], [3.662, 3.836, 5.171], [0.988, 6.557, 1.711], [3.46, 9.369, 0.115], [6.767, 1.921, 8.883], [9.762, 0.027, 3.398], [6.67, 3.901, 4.588], [3.15, 9.302, 8.745], [11.016, 2.043, 7.077], [8.806, 0.88, 5.504], [8.161, 8.603, 9.689], [3.86, 1.137, 9.255], [5.594, 11.008, 7.11], [8.218, 3.433, 6.907], [1.604, 8.069, 6.659], [0.045, 10.327, 5.736], [1.836, 10.974, 7.64]], "Si": [[2.597, 10.95, 9.217], [0.474, 8.075, 2.419], [3.125, 2.636, 9.922], [5.672, 6.406, 8.209], [8.84, 8.064, 1.369], [0.975, 3.567, 7.48], [3.578, 7.559, 3.889], [9.504, 10.42, 5.032], [0.552, 0.454, 6.812], [6.266, 4.531, 10.612], [10.631, 10.518, 1.997], [4.528, 1.104, 2.851], [9.272, 7.454, 4.484], [5.234, 2.87, 5.172], [7.926, 5.648, 2.352], [0.94, 8.802, 5.209], [6.362, 8.266, 3.316], [9.088, 1.61, 3.842], [6.796, 3.437, 7.93], [5.043, 10.672, 5.42], [10.811, 4.721, 4.915], [4.21, 9.155, 1.625], [3.675, 8.18, 9.95], [9.385, 2.287, 6.333], [2.628, 9.416, 7.139], [3.761, 4.041, 6.974], [10.709, 0.869, 0.039], [3.774, 3.586, 1.136], [9.158, 3.311, 1.201], [5.267, 1.354, 8.124], [5.307, 5.605, 2.598], [7.077, 8.838, 6.129], [6.728, 2.918, 1.977], [8.222, 4.301, 5.299], [6.714, 8.664, 8.693], [2.668, 6.47, 1.276], [2.18, 6.387, 6.453], [0.269, 4.94, 2.007], [3.285, 5.203, 9.467], [2.255, 10.427, 0.826], [6.234, 7.552, 0.31], [2.662, 4.789, 3.998], [7.882, 1.774, 10.184]]}}, "run_times": ["melt and quenches on learned NEPs in LAMMPS, and an anneal on PET-MAD-S 1.6, 6 runs (100 atoms): 3,856 to 4,401 s each on 4 vCPUs (AMD EPYC, Intel Xeon).", "r²SCAN+rVV10 relaxation in VASP, 6 runs (100 atoms): 387 to 4,501 s each on 16 vCPUs (AMD EPYC, Intel Xeon).", "r²SCAN response to a field in VASP, with no result, 2 runs: 91 to 93 s each on 16 vCPUs (AMD EPYC).", "r²SCAN+rVV10 elastic constants in VASP, 6 runs (100 atoms): 861 to 1,676 s each on 16 vCPUs (AMD EPYC, Intel Xeon).", "HSE06 levels in VASP, 4 runs (100 atoms): 170 to 1,177 s each on 16 vCPUs (AMD EPYC, Intel Xeon).", "r²SCAN optical spectrum in VASP, 4 runs (100 atoms): 576 to 1,031 s each on 16 vCPUs (AMD EPYC).", "r²SCAN response to a field in VASP, 2 runs (100 atoms): 959 to 1,262 s each on 16 vCPUs (AMD EPYC, Intel Xeon).", "r²SCAN response to a field in VASP (again, by damped steps, as the Born charges had missed their sum rule) (100 atoms): 5,055 s on 16 vCPUs (AMD EPYC).", "r²SCAN+rVV10 force constants in VASP (100 atoms): 468 s on 16 vCPUs (Intel Xeon).", "r²SCAN response to a field in VASP (again, by damped steps, as the Born charges had missed their sum rule), with no result: 10,491 s on 16 vCPUs (AMD EPYC)."]}